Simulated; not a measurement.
{"title": "On bare β-Ga₂O₃(010), TaF₅ converts the oxide: one Ga atom leaves with F ligands, and the rest of the reagent stays", "sort": "conversion", "process": "A model of a step in thermal atomic layer etching. Materials and reagents are varied systematically, so this pair needn't be a known or workable etch.", "surface": "bare β-Ga₂O₃(010). The reacting atom is one of the top Ga atoms, chosen for its low coordination. It starts with 3 O as neighbours.", "notation": "Each energy is that of its equation's right side less the left, so it's negative where energy is released. What isn't in square brackets is a gas.", "series": [{"series": "On oxides, TaF₅ converts the oxide: a metal atom leaves with F ligands, and the rest of the reagent stays", "what_changes": "the surface", "here": "bare β-Ga₂O₃(010)"}, {"series": "On bare β-Ga₂O₃(010), a reagent converts the oxide: one Ga atom leaves with F ligands, and the rest of the reagent stays", "what_changes": "the reagent", "here": "TaF₅"}], "method": {"slab": "The slab was cut from the bulk crystal, with 6 planes, of which the lowest 2 are held. Its back is bare and relaxed. For this record DFT relaxed all but the 40 held atoms of the slab's 120 (Ga₄₈O₇₂), in a periodic cell of 11.59 by 12.21 Å at 104° (1.37 nm²) that is 27.5 Å high.", "dft": "Plane-wave PAW DFT in our DFT code, with a cutoff of 570 eV (around which the plane waves fade out), the Γ point alone, Gaussian smearing of 0.02 eV and a dipole correction. Each gas is one molecule in a box, at the same cutoff. Structures were converged on r²SCAN+rVV10's own forces, to 0.03 eV/Å unless a doubt says otherwise, by our optimiser, in which a learned potential only chooses the next point. Each energy is then a single point with a search for lower electronic states, magnetic ones included. The values in HSE06-D3(BJ), rev-vdW-DF2, RPBE and ωB97M-V are such single points on r²SCAN+rVV10's structures, and not those methods' own minima or saddles. RPBE has no dispersion term, so can put a state that dispersion binds, as it does a large adsorbed molecule, far too high.", "search": "Each changed surface was searched with the potential PET-MAD-S 1.6, learned from r²SCAN without spin, with D3(BJ) added, in 432 relaxations from random starts, short hot dynamics, ligands placed anew and hops of anions. Only forms in which every ligand is whole and bonded to some metal atom or the new centre, and no other metal atom has moved by over 1.6 Å, were counted. Those counts include a deeper search, from new starts and with more moves of anions, for the surface with 1 Ta in place of its Ga atom, and 2 F adsorbed. Molecules' shapes and spins were searched with the learned potential OrbMol-v2. DFT relaxed the lowest one or few of each, and its own lowest is given. A lower form may exist."}, "known_errors": ["This sort of step hasn't been checked against measurements on surfaces.", "A search with twice the effort and another seed led DFT to a form of one of the changed surfaces over 0.1 eV lower in 11 of 46 repeated cases (by up to 1.33 eV). Those repeats were made without any deeper search. On halides, slabs with 1.5 to 2.1 times the atoms changed 12 cases' energies by 0.076 eV on average (2.1% of their mean size), and by at most 0.22. VASP, on the same structures and where it found the same total moments, changed 26 cases' energies by 0.035 eV on average (1.3% of their mean size), and by at most 0.18. A finer k-mesh changed 24 cases' energies by 0.007 eV on average (0.2% of their mean size), and by at most 0.08.", "With two or more ligands on the atom, one search alone can miss a far lower form. ", "Molecules and crystals passed our check of the changes between like cases, against measured or tabulated enthalpies, which include the vibrations that these energies lack. r²SCAN+rVV10's mean errors, with their shares of the enthalpies' mean size, were 0.17 eV (5%) for 19 sublimations of halides, 0.10 eV (9%) for 13 gaseous dimers and adducts, 0.31 eV (33%) for 9 gas reactions that each exchange two to four F for Cl (half of it from InF₃ alone) and 0.33 eV (35%) for 4 reactions that form gaseous acetylacetonates. In the first two groups its values mostly lie above the enthalpies. On r²SCAN+rVV10's structures the four shares were 4, 8, 50 and 52% in HSE06-D3(BJ); 11, 10, 39 and 46% in rev-vdW-DF2; 43, 42, 41 and 53% in RPBE; 4, 5, 35 and 24% in ωB97M-V.", "Energies are electronic ones, extrapolated to no smearing, with no zero-point, thermal or entropy terms and no spin–orbit coupling. They hold for this slab and coverage, and the slab's size wasn't varied for this case.", "These are differences between minima. No barrier was calculated, nor any decomposition of the ligands, and each gas is the one written molecule, though some would condense or form larger ones.", "A conversion counts from the free reagent and the bare surface, so it includes the binding of all that stays. The merely adsorbed reagent may lie far lower, so a negative value doesn't show that the oxide is etched."], "values": [{"quantity": "energy of the conversion", "definition": "[the starting surface] + TaF₅ → [the surface with 1 Ta in place of its Ga atom, and 2 F adsorbed] + GaF₃", "eV": {"r²SCAN+rVV10": -1.66, "HSE06-D3(BJ)": -1.88, "rev-vdW-DF2": -1.43, "RPBE": -1.45, "ωB97M-V": -1.83}, "agreement": "The 4 methods with dispersion agree on the sign, and span 0.45 eV, or 27% of r²SCAN+rVV10's value. RPBE, without dispersion, has the same sign as r²SCAN+rVV10."}], "notes": ["In the converted surface, 2 of the surface's own O have changed site. That state's energy includes this, on which the methods can differ much."], "states": {"about": "All of these are r²SCAN+rVV10's, unless a key names another method. An atom's number is its place in the cell, and a bonded neighbour is any atom within about 1.3 times the sum of the covalent radii. A slab's gap and edges are those of the whole thin slab at its k-points, surface states and underside included, so they aren't the material's own. Where a molecule has no bound empty level, its LUMO is a state of its box. The dipole is the whole cell's, and is positive where its positive end is on top. Numbers differ from state to state. Positions are those of the reacting atom, its ligands and their bonded neighbours, or of the atoms around a vacancy, with the vacuum along +z.", "each": [{"state": "the starting surface", "formula": "Ga₄₈O₇₂", "bonded_neighbours_Å": {"Ga104": "O111 1.73, O116 1.79, O98 1.83"}, "bonds_that_tie_it_to_the_surface_Å": {"Ga104": [1.73, 1.79, 1.83]}, "bader_charges_e": {"Ga104": 1.85}, "gap_eV": {"r²SCAN+rVV10": 1.92, "HSE06-D3(BJ)": 3.11}, "band_edges_from_the_vacuum_eV": {"r²SCAN+rVV10": {"highest_filled": -6.41, "lowest_empty": -4.48}, "HSE06-D3(BJ)": {"highest_filled": -7.19, "lowest_empty": -4.08}}, "dipole_e_Å": 0.0, "positions_Å": "O98 4.44 11.78 12.22; Ga104 4.29 10.41 13.43; O111 2.68 9.92 13.80; O116 5.84 9.57 13.76"}, {"state": "TaF₅", "formula": "TaF₅", "bonded_neighbours_Å": {"Ta1": "F2 1.84, F5 1.84, F3 1.84, F6 1.88, F4 1.88"}, "bader_charges_e": {"Ta1": 3.21, "F6": -0.66}}, {"state": "the surface with 1 Ta in place of its Ga atom, and 2 F adsorbed", "formula": "Ga₄₇TaO₇₂F₂", "other_starts_relaxed_by_dft_lie_higher_by_eV": [0.01, 0.22, 0.29, 0.29, 0.39, 0.48], "bonded_neighbours_Å": {"Ta120": "O115 1.83, O110 1.86, O109 1.86, O98 1.91"}, "bonds_that_tie_it_to_the_surface_Å": {"Ta120": [1.83, 1.86, 1.86, 1.91]}, "ligands'_bonds_to_metal_atoms_Å": ["F: F121–Ga101 1.99, F121–Ga103 1.86", "F: F122–Ga88 1.94, F122–Ga101 1.96"], "bader_charges_e": {"Ta120": 2.87, "F121": -0.74, "F122": -0.79, "sum over the ligands": -1.53}, "gap_eV": {"r²SCAN+rVV10": 1.92, "HSE06-D3(BJ)": 3.1}, "band_edges_from_the_vacuum_eV": {"r²SCAN+rVV10": {"highest_filled": -6.55, "lowest_empty": -4.63}, "HSE06-D3(BJ)": {"highest_filled": -7.35, "lowest_empty": -4.25}}, "dipole_e_Å": -0.16, "positions_Å": "Ga88 4.29 13.86 12.19; O98 4.39 11.76 12.35; Ga101 1.40 12.72 13.92; Ga103 -1.17 10.77 13.79; O109 2.77 11.65 14.75; O110 4.86 9.32 14.22; O115 5.95 11.91 14.88; Ta120 4.46 11.13 14.15; F121 -0.08 11.80 14.89; F122 2.87 13.95 13.51"}, {"state": "GaF₃", "formula": "GaF₃", "bonded_neighbours_Å": {"Ga1": "F4 1.72, F2 1.72, F3 1.72"}, "bader_charges_e": {"Ga1": 2.07, "F2": -0.69, "F3": -0.69, "F4": -0.69}, "homo_lumo_gap_eV": {"r²SCAN+rVV10": 7.08, "HSE06-D3(BJ)": 8.57}, "positions_Å": "Ga1 8.19 8.11 8.07; F2 9.03 8.33 6.59; F3 6.98 6.89 8.19; F4 8.55 9.10 9.42"}]}, "run_times": ["r²SCAN+rVV10 relaxation in our DFT code, with the learned potential PET-MAD choosing the steps, 8 runs (120 to 122 atoms): 39 to 148 s each on 16 vCPUs (AMD EPYC, Intel Xeon).", "r²SCAN+rVV10 single point in our DFT code, with a search for lower electronic states, 8 runs (120 to 122 atoms): 66 to 202 s each on 16 vCPUs (AMD EPYC, AMD EPYC 9755, Intel Xeon, Intel Xeon 6975P-C).", "search for low forms with the learned potential PET-MAD and D3(BJ), 4 runs (122 atoms): 1,832 to 3,178 s each on 16 vCPUs (AMD EPYC).", "search for low forms with the learned potential PET-MAD and D3(BJ) (120 atoms): 2,287 s on 32 vCPUs (AMD EPYC).", "rev-vdW-DF2 single point in our DFT code, with a search for lower electronic states, 2 runs (120 to 122 atoms): 42 to 106 s each on 16 vCPUs (AMD EPYC, Intel Xeon).", "RPBE single point in our DFT code, with a search for lower electronic states, 2 runs (120 to 122 atoms): 30 to 92 s each on 16 vCPUs (AMD EPYC, Intel Xeon).", "HSE06-D3(BJ) single point in our DFT code, with a search for lower electronic states (120 atoms): 12 s on one H200.", "ωB97M-V single point in our DFT code, with a search for lower electronic states (120 atoms): 27 s on one H200.", "search for a molecule's low forms with the learned potential OrbMol-v2, 2 runs (4 to 6 atoms): 13 to 16 s each on 8 vCPUs (AMD EPYC).", "r²SCAN+rVV10 relaxation of a molecule in our DFT code, with the learned potential OrbMol-v2 choosing the steps, 2 runs (4 to 6 atoms): 16 to 56 s each on 16 vCPUs (AMD EPYC, Intel Xeon).", "r²SCAN+rVV10 single point of a molecule in our DFT code, with a search for lower electronic states, 2 runs (4 to 6 atoms): 29 to 120 s each on 8 vCPUs (AMD EPYC, Intel Xeon).", "rev-vdW-DF2 single point of a molecule in our DFT code, with a search for lower electronic states, 2 runs (4 to 6 atoms): 20 to 22 s each on 8 vCPUs (AMD EPYC).", "RPBE single point of a molecule in our DFT code, with a search for lower electronic states, 2 runs (4 to 6 atoms): 10 to 13 s each on 8 vCPUs (AMD EPYC).", "HSE06-D3(BJ) single point of a molecule in our DFT code, with a search for lower electronic states (6 atoms): 132 s on 16 vCPUs (Intel Xeon).", "ωB97M-V single point of a molecule in our DFT code, with a search for lower electronic states (6 atoms): 57 s on 16 vCPUs (AMD EPYC).", "HSE06-D3(BJ) single point in our DFT code, with a search for lower electronic states (122 atoms): 15 s on one H100.", "ωB97M-V single point in our DFT code, with a search for lower electronic states (122 atoms): 34 s on one H100.", "HSE06-D3(BJ) single point of a molecule in our DFT code, with a search for lower electronic states (4 atoms): 23 s on 8 vCPUs (AMD EPYC).", "ωB97M-V single point of a molecule in our DFT code, with a search for lower electronic states (4 atoms): 61 s on 8 vCPUs (AMD EPYC)."]}